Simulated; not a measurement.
{"formula": "Cu3Te4", "space_group": "C2/m", "property": "orbital make-up of the electronic states", "method": {"name": "r²SCAN+rVV10, with Löwdin's projections of the states", "program": "our DFT code", "known_error": "In our tests on 61 crystals, our DFT code and VASP agreed within 0.05 eV on a centre and 1 point on a share nine times in ten, but another choice of orbitals often changes a share by 10 to 60% of itself, and typically moves a centre by 0.1 eV, or by 0.3 for an early metal's d and 0.7 for a metal's p."}, "notes": ["Our DFT code projects the states on free atoms' orbitals, made orthogonal by Löwdin's method, and our own script averages over energy, so counts and shares are approximate.", "A shell's centre is the mean energy of the middle 80% of its filled states, over all its element's atoms, and its marks are the means around their 10% and 90% points. Its count includes its share of the bonds, so a formally empty shell has one too.", "Energies are from the Fermi level, and states are counted down to −12 eV, or −17 for Te 5s and Te 5p. A shell may have gaps between its marks, so its centre is a mean and needn't be a level. Weight in a distant band can pull a mark far out, and the centre too.", "Densities of states are of both spins, and are converged to about 5%, except beside narrow peaks and in dips. Those at the Fermi level are averaged over about 0.1 eV, so beside a steep edge they take in its tail.", "The rest of the states lies in shells that aren't named, such as most elements' outer s, or in no orbital, as between the atoms. Most metals' empty p shells aren't projected on, so their neighbours' counts and shares take in part of that weight.", "These states are calculated without spin–orbit coupling, which would split Te 5p."], "values": {"filled_shells": {"Cu 3d": {"electrons_per_atom": 9.7, "centre_eV": -3.14, "lower_mark_eV": -4.3, "upper_mark_eV": -1.9}, "Te 5s": {"electrons_per_atom": 1.9, "centre_eV": -11.68, "lower_mark_eV": -12.9, "upper_mark_eV": -7.0}, "Te 5p": {"electrons_per_atom": 4.3, "centre_eV": -3.37, "lower_mark_eV": -5.7, "upper_mark_eV": -0.8}}, "states_at_the_fermi_level_per_eV_per_atom": 0.42, "mean_states_per_eV_per_atom_in_ranges_from_the_fermi_level": {"−1.5 to 0 eV": 0.55, "−0.3 to 0 eV": 0.42, "0 to 0.3 eV": 0.37, "0 to 1.5 eV": 0.44}, "shares_at_the_fermi_level_percent": {"Te 5p": 74, "Cu 3d": 18, "Te 5s": 3, "the rest": 6}, "states_at_the_fermi_level_per_eV_per_atom_of_its_element": {"Cu 3d": 0.17, "Te 5s": 0.018, "Te 5p": 0.54}}, "structure": {"cell": {"a": 7.397, "b": 4.052, "c": 11.54, "beta": 106.25}, "sites": [["Cu", "2a", 0, 0, 0], ["Cu", "4i", 0.2311, 0, 0.4333], ["Te", "4i", 0.3257, 0, 0.8817], ["Te", "4i", 0.4707, 0, 0.6504]], "relaxed_in": "r²SCAN+rVV10", "starting_structure": "a calculated one from the Alexandria database"}, "ground_state": {"method": "r²SCAN+rVV10", "program": "our DFT code", "energy_above_hull_meV_per_atom": 42, "magnetic_order": "none"}, "notes_on_the_results": {"notes": ["Within 1.5 eV of the Fermi level the density of states, per eV and atom and averaged over about 0.1 eV, is highest (0.80) at the lower end of that range. Within 1.5 eV of the Fermi level it is lowest (0.24) at the upper end of that range."]}, "run_times": {"this_property": ["Our DFT code, r²SCAN+rVV10 single point with density of states (7 atoms, 10×10×10 k-mesh, 19×19×19 k-mesh for the density of states): 2.1 min on 16 vCPUs (AMD EPYC)."]}}